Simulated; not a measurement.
{"material": "amorphous Ge₃₄S₃₆Te₃₀", "nominal_atomic_percent": {"Ge": 34.0, "S": 36.0, "Te": 30.0}, "how_its_cells_were_made": "A learned potential (a NEP) cooled 6 melts of about 100 atoms (starting temperature 1200 K) at 0.7 K/ps, under 0.3 GPa, and another, PET-MAD, annealed them. VASP, in r²SCAN+rVV10 without spin, then relaxed each glass's atoms and volume at 0 K. The melts were cooled under a load, which was chosen to bring six trial glasses near their measured densities. So fast a quench leaves more disorder than a real glass has, and the composition may really crystallise or unmix.", "cell": "Number 6 of 6. One cell's values scatter about the glass's.", "atoms_in_the_cell": {"Ge": 34, "S": 36, "Te": 30}, "structure": {"method": "A learned potential's quench, last relaxed in r²SCAN+rVV10 by our DFT code.", "cubic_cell_side_angstrom": 14.353, "positions_angstrom": {"Ge": [[8.11, 9.56, 4.18], [9.75, 6.54, 3.25], [6.13, 0.19, 12.27], [9.15, 13.8, 13.54], [0.91, 11.47, 12.22], [10.6, 2.66, 3.34], [5.45, 14.34, 7.31], [9.92, 5.02, 13.57], [2.6, 1.48, 5.23], [7.2, 6.74, 0.19], [9.58, 4.76, 9.75], [3.6, 3.21, 3.72], [4.34, 7.42, 13.02], [7.19, 10.42, 7.77], [13.77, 1.94, 7.06], [2.52, 7.2, 9.85], [12.85, 0.15, 13.32], [5.1, 11.96, 7.85], [1.14, 7.72, 7.35], [12.31, 13.69, 7.1], [1.14, 7.22, 0.61], [11.48, 11.9, 0.52], [3.95, 12.83, 4.77], [13.61, 9.69, 2.04], [10.59, 11.33, 7.12], [4.59, 13.67, 14.09], [7.36, 6.7, 7.7], [2.21, 5.95, 4.56], [2.38, 1.38, 12.42], [9.02, 9.06, 10.19], [7.58, 3.1, 2.9], [0.86, 9.12, 4.41], [5.49, 11.5, 1.75], [2.23, 5.02, 12.25]], "S": [[3.2, 11.85, 6.62], [12.29, 11.95, 5.75], [13.6, 7.93, 3.43], [0.34, 9.6, 6.51], [0.33, 7.54, 9.41], [0.84, 10.9, 3.11], [10.03, 8.34, 4.51], [2.84, 8.07, 4.24], [3.32, 7.74, 7.84], [7.58, 4.72, 13.72], [2.19, 13.98, 3.99], [10.78, 13.05, 8.57], [3.53, 8.21, 0.59], [2.89, 0.75, 0.15], [10.08, 13.54, 1.19], [11.59, 10.58, 2.31], [2.8, 5.02, 10.1], [6.48, 8.08, 12.92], [14.2, 9.12, 0.01], [0.6, 5.93, 6.13], [11.74, 1.34, 6.25], [0.77, 6.6, 12.72], [4.21, 5.21, 13.26], [5.6, 14.33, 5.04], [3.44, 8.59, 11.34], [4.12, 4.91, 5.15], [0.0, 14.25, 7.76], [0.67, 2.67, 5.37], [5.78, 13.71, 1.65], [7.07, 7.93, 9.51], [1.12, 3.21, 12.77], [4.68, 10.97, 3.77], [7.81, 1.25, 13.38], [9.34, 3.01, 1.5], [13.5, 12.8, 0.29], [10.94, 14.1, 12.14]], "Te": [[13.44, 3.83, 8.83], [5.31, 2.74, 1.78], [10.69, 8.93, 8.01], [7.85, 10.42, 1.48], [7.37, 5.58, 3.92], [7.44, 13.3, 10.28], [13.07, 2.25, 0.54], [0.4, 14.2, 11.44], [9.74, 5.64, 7.32], [11.73, 4.96, 3.83], [1.67, 11.05, 9.67], [3.78, 11.21, 14.15], [7.61, 0.95, 8.37], [10.4, 6.73, 11.29], [12.63, 1.13, 2.97], [5.95, 4.49, 7.94], [1.7, 4.54, 2.44], [6.34, 8.48, 6.0], [3.35, 1.51, 7.71], [7.04, 4.4, 10.46], [4.15, 12.12, 10.26], [9.72, 7.39, 0.71], [12.93, 11.06, 11.0], [11.28, 2.76, 10.14], [11.01, 10.33, 12.81], [8.45, 11.81, 5.63], [5.48, 6.9, 2.16], [8.65, 1.85, 4.88], [4.59, 2.03, 11.15], [7.67, 11.68, 13.13]]}}, "density": {"method": "The volume that VASP's r²SCAN+rVV10 gave after the learned potential's quench.", "known_error": "It was about 4% under the measured density in 32 chalcogenide glasses and films.", "g_per_cm3": 4.19}, "thermal_conductivity": {"method": "Calculated by the harmonic theory of Allen and Feldman, in r²SCAN+rVV10 without spin, by our plane-wave PAW DFT code. That relaxed the cell's atoms again at its volume, to 0.003 eV/Å, and found its force constants by perturbation theory, at 300 eV and Γ. They were interpolated to 4×4×4 wavevectors, with the long-ranged forces of the Born charges. A mode's diffusivity sums its couplings to the others by the heat flux, and we gave that sum's delta function a Gaussian's standard deviation of 0.46 meV, which is four spacings of the lower half of the modes. The modes have Bose–Einstein statistics, and the structure is frozen at every temperature. Anharmonicity, the long free paths of sound waves, any electrons' heat and a film's interfaces are left out.", "known_error": "It usually reads low, and it failed its check on changes. For about 35 chalcogenide glasses and films at room temperature, it gave a median of about 0.75 of the measured value, and 0.6 to 1.15 for eight in ten. Most bulk selenides read about 0.7, as did Ge₂Sb₂Te₅, the best-measured film, while one laboratory's films and two Te-rich glasses mostly read high. It followed the changes among bulk Ge–Ga–Se glasses, but among like tellurides it did worse than assuming none. Other temperatures are unchecked, and many such glasses soften or crystallise below 600 K.", "at_300_k_w_per_m_k": 0.145, "along_x_y_and_z_at_300_k_w_per_m_k": [0.141, 0.143, 0.149], "by_temperature_w_per_m_k": {"100 K": 0.127, "150 K": 0.136, "200 K": 0.141, "250 K": 0.143, "300 K": 0.145, "400 K": 0.146, "500 K": 0.147, "600 K": 0.147}}, "dielectric_response": {"method": "Perturbation theory in r²SCAN+rVV10 by our DFT code, on one shifted k-point, with the ions' part from the harmonic modes at Γ. One soft mode can dominate that part in a cell.", "known_error": "These weren't checked against measurements, and defect levels in a quenched cell's gap can inflate them. In 99 chalcogenide cells the electronic constant was a median 6% above that of a method in VASP, and the static one 9%. In this cell, the program warned that the k-points may be too few for this response.", "electronic_dielectric_constant": 8.84, "static_dielectric_constant": 14.4, "mean_born_charges_e": {"Ge": 2.29, "S": -1.67, "Te": -0.59}}, "run_times": ["r²SCAN+rVV10 relaxation, perturbation theory with a field and Allen–Feldman sums in our DFT code (100 atoms): 741 s on 16 vCPUs (AMD EPYC)."]}